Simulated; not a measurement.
{"step": "Ti(NH3)CpCl3* → TiCpCl3* + NH3*", "abbreviations": {"Cp": "cyclopentadienyl, C5H5"}, "face": "TiN(100)", "about": "Part of a network of reactions for the thermal atomic layer deposition of TiN on itself. The slab was cut from the crystal at rev-vdW-DF2's lattice (a = 4.230 Å), and is 6.4 Å thick, with its lowest 50% of atoms held and N and Ti outermost. In rev-vdW-DF2 it had the lowest surface energy of 6 endings with the film's own formula, of 6 low-index faces that aren't polar, each in its smallest cell. In rev-vdW-DF2's tests of this slab with Cl, CO and an adatom, a finer k-mesh than the energies' moved an energy of adsorption by up to 0.03 eV (1.4%), a wider cell (where the site was the same) by 0.010 eV (0.5%), and more held layers by 0.12 eV (6.2%), where the percentages are of those energies' mean size. Its low work function can bring the program's warning of density in the vacuum, but 7.5 Å more vacuum moved the energies of NH₃, NH₂ and Br by under 0.001 eV (0.1% of their binding). Vibrations are taken on a rigid slab, so by the reduced mass the stretch of a bond to one of its N, other than H's, can be a quarter or more too low.", "method": "Plane-wave PAW DFT in our DFT code. rev-vdW-DF2 made the structures and vibrations, from starts that learned potentials proposed, and r²SCAN+rVV10, optB88-vdW and RPBE are single points on those structures. optB88-vdW is close kin to rev-vdW-DF2, so their agreement shows little, and RPBE has no dispersion, so it binds large fragments too weakly. A star marks what is adsorbed. Each fragment is alone in its cell on a clean face, where a film that grows is crowded and rough. Energies are electronic, with no zero-point energy unless they say so. The slab is Ti60N60, with its lowest 60 atoms held, in a cell of 1.34 nm² by 25 Å, with a dipole correction. Its k-mesh is 2×2 shifted for structures and 2×2 shifted for energies, which are extrapolated from a Gaussian smearing of 0.2 eV. Each energy had a search for lower electronic states. rev-vdW-DF2's also tested for a magnet, and the other methods have spin only where it found one. Wavenumbers are with the slab held still, so by the reduced mass the stretch of a bond to one of its atoms is too low, by up to about half where that atom is much the lighter. Reactants and products are each at their lowest found, and apart, from runs that aren't among those timed here. For a metal complex that any cycle doses, a whole silane, H2, O2, O3 and N2O, that is only among the forms in which it lands from the gas. Atoms count as bonded within 1.22 times the sum of their covalent radii plus 0.1 Å, and hollows of different stacking aren't told apart.", "search": "The learned potential PET-MAD began 18 scans and 40 guesses with the bonds half made, and refined the lowest, which it also tried at 24 other places. Another learned potential climbed from 32 copies of the lowest tops. DFT tried 1 of the lowest paths, and a lower one may exist. Moves between sites and conformers are taken to be faster than the step. One calculator jumped between all these structures, which is the likely cause of any warning on its trajectory's energy.", "known_errors": ["Against 15 barriers of small molecules on Ru, Rh, Ir and NiAl, derived from measurements (three are those of functionals that match molecular beams, one of them RPBE), the mean absolute error was 0.41 eV (46% of the mean size) in rev-vdW-DF2, 0.50 (55%) in r²SCAN+rVV10, 0.35 (39%) in optB88-vdW and 0.16 (18%) in RPBE. On average rev-vdW-DF2 put the 7 from the gas 0.56 eV (77%) too low, the 5 splittings on the surface 0.29 eV (31%) too low and the 3 recombinations 0.28 eV (22%) too high. In rev-vdW-DF2, 29 differences between them of over 0.2 eV (0.87 on average) were 58% off, and 86% had the right sign. So rev-vdW-DF2 missed our pass mark (0.2 eV and 25%, with differences under 50% off and 85% right in sign). RPBE met it. Trends between faces are barely tested. No measured case had a halogen, a precursor or a large ligand, or was on Mo or a silicide.", "In all 26 whole reactions that were checked against tabulated enthalpies (of metal halides, carbonyls and RuO₄), all four methods put the way from the gaseous precursor to the film too far uphill, by a mean 1.6 to 1.9 eV a molecule (47% to 57% of the mean size). Their spread doesn't show this error, and how it's shared among the steps is unknown.", "A random 162 steps were searched again on PET-MAD alone, about three times as hard and from another seed. In rev-vdW-DF2 its top was over 0.1 eV lower (about 14% of a typical barrier) in 24, and that much higher in 11. Only 10 of the lower ones were converged saddles that lead to the products, and those were at most 0.5 eV lower.", "As a test of the program alone, VASP made r²SCAN+rVV10 single points on the same structures for 1099 steps of smaller fragments without spin. Its barriers differed from our DFT code's by a mean 0.004 eV (0.6% of their mean size), and by at most 0.03."], "outcome": "The top is a saddle that was converged on DFT's forces, with a negative curvature along its mode. DFT relaxations from its two sides gave the structures before and after it. Those could stop at 0.05 eV/Å, so either may be a shelf and no true minimum.", "top_above_the_reactants_eV": {"r²SCAN+rVV10": 0.27, "optB88-vdW": 0.27, "RPBE": 0.35}, "reaction_energy_eV": {"r²SCAN+rVV10": 0.1, "RPBE": -0.19, "signs": "differ, but only by RPBE's"}, "rates": {"about": "By transition-state theory, at kT/h over the highest in free energy of the top and the two sides, with no tunnelling, diffusion or count of equivalent paths. Where two fragments meet, a constant is per site, and is to be multiplied by both coverages. The adsorbate's atoms vibrate harmonically on a rigid slab, with imaginary modes and those under 50 cm⁻¹ raised to that, which understates the entropy of what is loosely bound.", "°C": [200, 300, 400], "forward": {"rev-vdW-DF2_zero_point_change_to_the_top_eV": -0.03, "rev-vdW-DF2_prefactor_over_the_top_at_300_°C_per_s": "6.5e+12", "log10_rate_constant_per_s": {"rev-vdW-DF2": [10.2, 10.7, 11.0], "r²SCAN+rVV10": [10.3, 10.8, 11.1], "optB88-vdW": [10.2, 10.7, 11.1], "RPBE": [9.3, 10.0, 10.4], "range": [1.0, 0.8, 0.7], "range_without_RPBE": [0.1, 0.1, 0.1]}}, "backward": {"rev-vdW-DF2_zero_point_change_to_the_top_eV": 0.0, "rev-vdW-DF2_prefactor_over_the_top_at_300_°C_per_s": "2.3e+11", "log10_rate_constant_per_s": {"rev-vdW-DF2": [9.0, 9.4, 9.7], "r²SCAN+rVV10": [9.7, 10.0, 10.1], "optB88-vdW": [9.1, 9.5, 9.8], "RPBE": [5.6, 6.6, 7.3], "range": [4.1, 3.4, 2.8], "range_without_RPBE": [0.7, 0.6, 0.4]}}}, "in_rev-vdW-DF2": {"apart": {"Ti(NH3)CpCl3*": "Cl to 1 Ti (×3)", "TiCpCl3*": "Cl to 1 Ti (×3)", "NH3*": "N to 1 Ti"}, "along_the_path": {"before": {"eV_against_the_top_on_the_structures_mesh": -0.27, "parting_Ti1–N15_Å": 2.25, "bonded": "Cl to 1 Ti (×3)"}, "top": {"eV_against_the_top_on_the_structures_mesh": 0.0, "parting_Ti1–N15_Å": 2.67, "bonded": "Cl to 1 Ti (×3); N to 1 Ti"}, "after": {"eV_against_the_top_on_the_structures_mesh": -0.34, "parting_Ti1–N15_Å": 3.51, "bonded": "Cl to 1 Ti (×3); N to 1 Ti"}}, "at_the_top": {"bonds_to_the_slab_Å": {"Cl12–Ti(s)": [2.54], "Cl13–Ti(s)": [2.55], "Cl14–Ti(s)": [2.55], "N15–Ti(s)": [2.62]}, "own_bonds_Å": {"Ti1–C2": 2.32, "Ti1–C4": 2.33, "C2–C4": 1.43, "Ti1–C6": 2.38, "C4–C6": 1.42, "Ti1–C8": 2.4, "C6–C8": 1.41, "Ti1–C10": 2.36, "C2–C10": 1.42, "C8–C10": 1.41, "Ti1–Cl12": 2.44, "Ti1–Cl13": 2.42, "Ti1–Cl14": 2.45}, "bader_charge_e": -0.83, "bader_charges_e": {"Ti1": 1.65, "C2": -0.17, "C4": -0.16, "C6": -0.12, "C8": -0.11, "C10": -0.12, "Cl12": -0.69, "Cl13": -0.68, "Cl14": -0.7, "N15": -1.13}, "work_function_eV": {"clean": 3.18, "with_it": 3.27}, "d_band_centre_of_the_bonded_atoms_when_clean_eV": 0.79, "moment_of_the_cell_μB": 1.1, "largest_move_of_a_slab_atom_Å": 0.11, "wavenumbers_cm-1": "132i 49 53 58 71 84 88 101 125 141 160 173 197 209 217 242 247 255 258 319 332 357 447 496 589 595 781 794 811 823 830 869 905 1007 1008 1054 1060 1125 1155 1251 1357 1367 1427 1431 1577 1586 3122 3135 3139 3149 3158 3168 3367 3450", "structure_Å": "Ti1 0.00 0.00 3.26; C2 -0.14 1.23 5.22; H3 -0.31 2.30 5.17; C4 1.11 0.55 5.23; H5 2.10 1.01 5.20; C6 0.85 -0.84 5.32; H7 1.59 -1.63 5.30; C8 -0.55 -1.02 5.36; H9 -1.07 -1.98 5.37; C10 -1.17 0.25 5.29; H11 -2.24 0.44 5.25; Cl12 -1.85 1.38 2.48; Cl13 -1.20 -1.96 2.49; Cl14 2.07 -1.05 2.49; N15 1.45 2.10 2.48; H16 2.30 1.63 2.79; H17 1.76 2.92 1.91; H18 0.98 2.51 3.29; Ti(s) -1.79 1.18 -0.05; Ti(s) -1.05 -1.74 -0.04; Ti(s) 1.87 -1.02 -0.05; Ti(s) 1.11 1.87 -0.11"}}, "notes": ["TiCpCl3* is taken as it lands from the gas, with no full bond from its Ti to the slab. A form with one may be much lower, and may be the one in which it lands on another face.", "Whatever has over nine atoms other than H is in a wider cell than the rest. Each energy is taken against its own cell's clean slab."], "run_times": ["a search for a fragment's poses with the learned potential PET-MAD (138 atoms): 1,466 s on 16 vCPUs (Intel Xeon).", "a search for a step's saddles with the learned potential PET-MAD (138 atoms): 2,278 s on 16 vCPUs (Intel Xeon).", "rev-vdW-DF2 search for a saddle and its ends in our DFT code, with the learned potential PET-MAD choosing the steps (138 atoms): 2,262 s on 16 vCPUs (Intel Xeon).", "rev-vdW-DF2 relaxation of a slab in our DFT code (120 atoms): 53 s on 16 vCPUs (AMD EPYC).", "rev-vdW-DF2 single point on a slab in our DFT code, with a search for lower electronic states, 3 runs (120 to 138 atoms): 85 to 949 s each on 16 vCPUs (AMD EPYC, Intel Xeon).", "r²SCAN+rVV10 single point on a slab in our DFT code, with a search for lower electronic states, 2 runs (120 to 138 atoms): 297 to 503 s each on 16 vCPUs (AMD EPYC, Intel Xeon).", "optB88-vdW single point on a slab in our DFT code, with a search for lower electronic states, 2 runs (120 to 138 atoms): 63 to 695 s each on 16 vCPUs (AMD EPYC).", "RPBE single point on a slab in our DFT code, with a search for lower electronic states, 2 runs (120 to 138 atoms): 45 to 319 s each on 16 vCPUs (Intel Xeon).", "searches for saddles and their ends with a learned potential, and not DFT (138 atoms): 25 s on one shared H100.", "rev-vdW-DF2 force constants of an adsorbate by finite differences in our DFT code, 3 runs (138 atoms): 1,692 to 4,426 s each on 16 vCPUs (AMD EPYC, Intel Xeon)."]}